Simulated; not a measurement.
{"formula": "CuNiSe2", "space_group": "P-1", "property": "band gap", "method": {"name": "HSE06, without phonons or spin–orbit coupling", "program": "dft", "known_error": "In our tests HSE06 closed several narrow gaps, of up to 0.3 eV, and an optical one of 0.75 eV. A zero can also be false where the real crystal has a lower symmetry."}, "notes": ["The calculation keeps the crystal's symmetry, so it could miss a gap that needs orbitals or charges to order, or atoms to pair."], "structure": {"cell": {"a": 4.062, "b": 5.722, "c": 5.96, "alpha": 88.43, "beta": 87.76, "gamma": 73.98}, "sites": [["Cu", "2i", 0.1701, 0.452, 0.2971], ["Ni", "2i", 0.1746, 0.9483, 0.211], ["Se", "2i", 0.2571, 0.7599, 0.5707], ["Se", "2i", 0.2566, 0.2335, 0.9298]], "relaxed_in": "r²SCAN", "starting_structure": "a calculated one from the Alexandria database"}, "values": {"band_gap_eV": 0.0}, "ground_state": {"method": "r²SCAN", "program": "dft", "energy_above_hull_meV_per_atom": 81, "band_gap_eV": 0.0, "magnetic_order": "none"}, "notes_on_the_results": {"notes": ["The remaining notes are on the crystal's structure and ground state.", "Another structure of this formula, one from Alexandria in space group P-1 too but with its atoms arranged differently, lies 47 meV per atom below the crystal."]}, "run_times": {"this_property": ["HSE06 single point with band energies (8 atoms, 126 k-points, bands at 16 k-points): 25 s on 16 vCPUs (AMD EPYC).", "HSE06 single point (8 atoms, 126 k-points): 43 s on 16 vCPUs (Intel Xeon).", "Together these used 18 vCPU-minutes."]}}